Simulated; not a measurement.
{"step": "C2* → 2 C*", "covered_by": "Si*, 18 in the cell, or 15.4 a nm²", "face": "CoSi(100)", "about": "Part of a network of reactions for the thermal atomic layer deposition of CoSi on itself. The slab was cut from the crystal at rev-vdW-DF2's lattice (a = 4.419 Å), and is 7.5 Å thick, with its lowest 50% of atoms held and Co and Si outermost. In rev-vdW-DF2 it had the lowest surface energy, by only 1 to 3%, of 29 endings of 6 low-index faces that aren't polar, each in its smallest cell, at chemical potentials midway between those of the film's equilibria with its two neighbouring solids. In rev-vdW-DF2's tests of this slab with Cl, CO and an adatom, a finer k-mesh than the energies' moved an energy of adsorption by up to 0.008 eV (0.5%), a wider cell (where the site was the same) by 0.005 eV (0.3%), and more held layers by 0.01 eV (0.7%), where the percentages are of those energies' mean size. The clean slab has no moment in rev-vdW-DF2, but r²SCAN+rVV10 has a magnetic state that is 20 meV an atom lower, which isn't used.", "method": "Plane-wave PAW DFT in our DFT code. rev-vdW-DF2 made the structures and vibrations, from starts that learned potentials proposed, and r²SCAN+rVV10, optB88-vdW and RPBE are single points on those structures. optB88-vdW is close kin to rev-vdW-DF2, so their agreement shows little. RPBE has no dispersion, so it binds large fragments too weakly, to the slab and to each other. A star marks what is adsorbed. Energies are electronic, with no zero-point energy unless they say so. PET-MAD ran with D3 dispersion. The slab is Co48Si48, with its lowest 48 atoms held, in a cell of 1.17 nm² by 25 Å, with a dipole correction. Its k-mesh is 2×2 shifted for structures and 3×3 for energies, which are extrapolated from a Gaussian smearing of 0.2 eV. Each energy had a search for lower electronic states. rev-vdW-DF2's also tested for a magnet, and the other methods have spin only where it found one. In a bond or a structure the slab's atoms are marked (s) and the layer's (l), and z is from the slab's highest atom under the layer alone. Atoms count as bonded within 1.22 times the sum of their covalent radii plus 0.1 Å, and hollows of different stacking aren't told apart. Wavenumbers are with the slab held still, so by the reduced mass the stretch of a bond to one of its atoms is too low, by up to about half where that atom is much the lighter. The layer is held still too, so the stretch of a heavy atom's bond to one of its light atoms can be several times too low. The layer serves as the surface. Its atoms stay near their places in the lowest arrangement found in which all touch the slab, and none of the slab's moves by over about 1.8 Å. Each energy is taken against that layer alone. Whatever the equation names is added to the whole layer. Whether such a layer would form, or last at a process's temperature, isn't tested here. Each reactant and product is at its lowest found, in a cell of its own with the whole layer.", "the_layer_alone_in_rev-vdW-DF2": {"copies_by_their_bonds": {"Si to 1 Co and 1 Si": 10, "Si to 1 Co and 2 Si": 2, "Si to 2 Co and 2 Si": 2, "Si to 2 Co and 3 Si": 2, "Si to 2 Co and 1 Si": 1, "Si to 1 Co": 1}, "contacts_of_bonding_length_between_copies": {"Si–Si": 27}}, "search": "The learned potential PET-MAD began 18 scans and 40 guesses with the bonds half made, and refined the lowest. DFT tried 2 of its lowest paths, and a lower one may exist. Moves between sites are taken to be faster than the step.", "known_errors": ["Against 15 barriers of small molecules on Ru, Rh, Ir and NiAl, derived from measurements (three are those of functionals that match molecular beams, one of them RPBE), the mean absolute error was 0.41 eV (46% of the mean size) in rev-vdW-DF2, 0.50 (55%) in r²SCAN+rVV10, 0.35 (39%) in optB88-vdW and 0.16 (18%) in RPBE. On average rev-vdW-DF2 put the 7 from the gas 0.56 eV (77%) too low, the 5 splittings on the surface 0.29 eV (31%) too low and the 3 recombinations 0.28 eV (22%) too high. In rev-vdW-DF2, 29 differences between them of over 0.2 eV (0.87 on average) were 58% off, and 86% had the right sign. So rev-vdW-DF2 missed our pass mark (0.2 eV and 25%, with differences under 50% off and 85% right in sign). RPBE met it. Trends between faces are barely tested. No measured case had a halogen, a precursor or a large ligand, or was on Mo or a silicide.", "No measured case had B, Si, P, a bare cluster or a C–C scission, and the error in an energy of formation grows with each atom.", "That check is of clean faces. Among spectators only two values were checked, water's binding among O on Ru and CO's barrier to burning among O on Rh (with 0.44 of a layer, against the measured 0.5), and the mean absolute error was 0.18 eV (20% of the mean size) in rev-vdW-DF2, 0.33 (37%) in r²SCAN+rVV10, 0.18 (21%) in optB88-vdW and 0.27 (30%) in RPBE. These are too few for a pass.", "A lower arrangement may exist. A fragment that is no step's reactant has seldom had such a start.", "Of 161 random states and tops on covered faces, a search twice as long from another seed found one lower by over 0.1 eV for 29 (18%), by 1.12 eV at most, and only a higher one for 25. It found one for 1 of the 2 that had none.", "In 14 random cases with no spin in the narrower cells, VASP's r²SCAN+rVV10 gave the saddles' heights over their two ends within 0.008 eV of this program's on average (1.0% of their mean size), and 0.04 eV at worst."], "outcome": "The top is a saddle that was converged on DFT's forces, with a negative curvature along its mode. DFT relaxations from its two sides gave the structures before and after it. Those could stop at 0.05 eV/Å, so either may be a shelf and no true minimum.", "top_above_the_reactants_eV": {"covered": {"rev-vdW-DF2": 1.17, "r²SCAN+rVV10": 1.34, "optB88-vdW": 1.1, "RPBE": 1.06, "range": "0.28 eV, 24% of their mean size (0.24 eV without RPBE)"}, "clean": {"rev-vdW-DF2": 2.15, "r²SCAN+rVV10": 2.37, "optB88-vdW": 2.1, "RPBE": 2.48}}, "top_above_the_products_eV": {"covered": {"rev-vdW-DF2": 1.95, "r²SCAN+rVV10": 2.15, "optB88-vdW": 1.88, "RPBE": 1.69, "range": "0.46 eV, 24% of their mean size (0.27 eV without RPBE)"}, "clean": {"rev-vdW-DF2": 0.97, "r²SCAN+rVV10": 0.94, "optB88-vdW": 1.06, "RPBE": 0.84}}, "reaction_energy_eV": {"covered": {"rev-vdW-DF2": -0.78, "r²SCAN+rVV10": -0.81, "optB88-vdW": -0.78, "RPBE": -0.63, "range": "0.18 eV, 24% of their mean size (0.03 eV without RPBE)", "signs": "agree"}, "clean": {"rev-vdW-DF2": 1.18, "r²SCAN+rVV10": 1.43, "optB88-vdW": 1.04, "RPBE": 1.65}}, "rise_of_the_top_from_the_clean_face_eV": {"rev-vdW-DF2": -1.22, "r²SCAN+rVV10": -1.25, "optB88-vdW": -1.38, "RPBE": -1.54, "range": "0.32 eV, 24% of their mean size (0.16 eV without RPBE)", "signs": "agree"}, "rates": {"about": "By transition-state theory, at kT/h over the highest in free energy of the top and the two sides, with no tunnelling, diffusion or count of equivalent paths. Where two fragments meet, a constant is per site, and is to be multiplied by both coverages. The adsorbate's atoms vibrate harmonically on a rigid slab, with imaginary modes and those under 50 cm⁻¹ raised to that, which understates the entropy of what is loosely bound. They leave out the layer's own vibrations and the entropy of its arrangements.", "°C": [200, 300, 400], "forward": {"rev-vdW-DF2_zero_point_change_to_the_top_eV": -0.04, "rev-vdW-DF2_prefactor_over_the_top_at_300_°C_per_s": "7.4e+12", "log10_rate_constant_per_s": {"rev-vdW-DF2": [0.9, 3.0, 4.5], "r²SCAN+rVV10": [-1.0, 1.5, 3.2], "optB88-vdW": [1.5, 3.5, 5.0], "RPBE": [2.0, 3.9, 5.3], "range": [3.0, 2.4, 2.1], "range_without_RPBE": [2.5, 2.0, 1.8]}}, "backward": {"rev-vdW-DF2_zero_point_change_to_the_top_eV": -0.05, "rev-vdW-DF2_prefactor_over_the_top_at_300_°C_per_s": "1.1e+13", "log10_rate_constant_per_s": {"rev-vdW-DF2": [-7.2, -3.6, -1.1], "r²SCAN+rVV10": [-9.4, -5.4, -2.6], "optB88-vdW": [-6.5, -3.1, -0.6], "RPBE": [-4.5, -1.4, 0.8], "range": [4.9, 4.0, 3.4], "range_without_RPBE": [2.9, 2.3, 2.0]}}}, "in_rev-vdW-DF2": {"apart": {"C2*": "C to 3 Si; C to 2 Si", "C*": "C to 4 Si"}, "along_the_path": {"before": {"eV_against_the_top_on_the_structures_mesh": -0.69, "parting_C1–C2_Å": 1.51, "bonded": "C to 3 Si (×2)"}, "top": {"eV_against_the_top_on_the_structures_mesh": 0.0, "parting_C1–C2_Å": 2.18, "bonded": "C to 3 Si (×2)"}, "after": {"eV_against_the_top_on_the_structures_mesh": -1.14, "parting_C1–C2_Å": 3.17, "bonded": "C to 1 Co and 3 Si; C to 4 Si"}}, "at_the_top": {"bonds_to_the_slab_Å": {"C1–Si(l)": [1.86, 1.87, 1.87], "C2–Si(l)": [1.85, 1.86, 1.87]}, "bader_charge_e": -4.13, "bader_charges_e": {"C1": -2.02, "C2": -2.11}, "work_function_eV": {"the_layer_alone": 4.58, "with_it": 4.59}, "wavenumbers_cm-1": "210i 397 525 577 696 775", "structure_Å": "C1 0.00 0.00 2.33; C2 2.02 -0.54 2.95; Si(l) -1.49 -0.95 1.71; Si(l) -0.15 1.77 1.78; Si(l) 1.41 -0.48 1.19; Si(l) 3.16 0.78 3.59; Si(l) 2.35 -2.36 2.72"}}, "doubts": ["Some of these results are doubtful; see the notes after them."], "notes_on_the_results": {"doubts": ["C2* moves distant atoms of the slab or the layer by up to 0.51 Å, so its energy may include a change of the face itself.", "C* moves distant atoms of the slab or the layer by up to 0.94 Å, so its energy may include a change of the face itself.", "C* on the clean face moves an atom of the slab by 0.83 Å, so it doesn't simply lie on the face as that was cut.", "The top moves an atom of the slab or the layer by 1.57 Å, so it doesn't simply lie on the face as that was cut.", "The clean face's top moves an atom of the slab by 0.87 Å, so it doesn't simply lie on the face as that was cut."]}, "run_times": ["a search for a fragment's layers with the learned potential PET-MAD (120 atoms): 4,148 s on 16 vCPUs (AMD EPYC).", "anneals by molecular dynamics, and relaxations with a learned potential, and not DFT (114 atoms): 152 s on one shared H100.", "relaxations with a learned potential, and not DFT (114 atoms): 2 s on one shared H100.", "rev-vdW-DF2 relaxation of a slab in our DFT code, 5 runs (114 atoms): 94 to 194 s each on 16 vCPUs (AMD EPYC, Intel Xeon).", "rev-vdW-DF2 single point on a slab in our DFT code, with a search for lower electronic states, 4 runs (114 to 116 atoms): 40 to 1,068 s each on 16 vCPUs (AMD EPYC, Intel Xeon).", "a search for a fragment's poses with the learned potential PET-MAD (116 atoms): 457 s on 16 vCPUs (Intel Xeon).", "a search for a step's saddles with the learned potential PET-MAD (116 atoms): 2,164 s on 16 vCPUs (Intel Xeon).", "rev-vdW-DF2 search for a saddle and its ends in our DFT code, with the learned potential PET-MAD choosing the steps (116 atoms): 1,075 s on 16 vCPUs (AMD EPYC).", "r²SCAN+rVV10 single point on a slab in our DFT code, with a search for lower electronic states, 2 runs (114 to 116 atoms): 251 to 289 s each on 16 vCPUs (Intel Xeon).", "optB88-vdW single point on a slab in our DFT code, with a search for lower electronic states, 2 runs (114 to 116 atoms): 48 to 145 s each on 16 vCPUs (AMD EPYC, Intel Xeon).", "RPBE single point on a slab in our DFT code, with a search for lower electronic states, 2 runs (114 to 116 atoms): 43 to 122 s each on 16 vCPUs (AMD EPYC, Intel Xeon).", "rev-vdW-DF2 force constants of an adsorbate by finite differences in our DFT code (116 atoms): 436 s on 16 vCPUs (Intel Xeon)."]}